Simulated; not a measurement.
{"film": "amorphous InGaZnO₄ of low density (5.24 g/cm³)", "defect": "an oxygen vacancy", "method": "Plane-wave PAW DFT in VASP 6.6.1, with the potentials In_d, Ga_d_GW, Zn, O and H, at 450 eV, in a periodic amorphous cell of about 72 metal atoms, made self-consistent at the one k-point (¼, ¼, ¼). Each run begins with a rough one in PBEsol, which in a charged cell gives a BRMIX warning, as it starts from neutral atoms. Every run is a single point at a structure that r²SCAN relaxed in our DFT code, in a cell that a learned potential had quenched. A defect's structure is a minimum from a search about one site. It needn't be the lowest there, nor its charge the stable one. The cell has one defect for about 100 O, and a uniform background cancels any charge. Its O are matched to the perfect film's by the least movement, which also names any vacant site, and a distance from the defect is from the nearest of that site and its H. r²SCAN and LAK are meta-GGAs, and HSE06 is a screened hybrid. A shift is a core electron's binding energy, as XPS sees it, less its element's mean in the perfect cell. An initial-state shift has no hole, and is that of the depth of r²SCAN's 1s level, for the metals too. A shift with the hole comes from the cost in total energy of taking an electron from one atom's O 1s, In 3d, Ga 2p or Zn 2p shell and out of the cell, while the valence electrons relax, without spin, and the atoms and the other core electrons are held. That cost less the 1s level's depth is set against its mean over eight O, or two atoms of that metal, drawn at random from the perfect cell, and the difference is added to the initial-state shift. A defect's cell is aligned with the perfect one on the levels of the half of the atoms that lie furthest from the defect. The atoms described are any hydroxyl's O, the nearest metal to any H on metal and, where electrons are trapped, the nearby metal or pair of metals whose spheres gain most s electrons in r²SCAN. Beside an H, those must also match the metals that hold the electrons in our DFT code. If that leaves no O or no metal, the most changed one is added, which is that within 4 Å whose 1s level the defect moves most, up or down. In, Ga and Zn count as bonded to O within 2.65, 2.35 and 2.5 Å, and to H within 2.45, 2.2 and 2.25, and H to O within 1.3.", "film's_making": "The film is modelled by 8 cubic, periodic and stoichiometric cells of 168 atoms, with no surface and no hydrogen of their own. A learned potential cooled each from a melt, at 10 K/ps from 1,900 to 700 K, in a swollen box that it then released, which left it less dense, with wider voids. r²SCAN relaxed the cells to zero pressure, though a cube keeps a shear stress of about 1 GPa, and aged them: it put a vacancy (neutral, and +2) or a proton at each O, or a hydride beside each metal atom, relaxed, undid that and relaxed again, and kept any form that was over 0.04 eV lower with no O–O or metal–metal bond. A wider search can still find lower ones. A sputtered or ALD film isn't made so, and its structure may differ.", "known_errors": "An initial-state shift can have the wrong sign beside a defect: in our first 450 or so defects, r²SCAN's hole added 0.4 to 1.0 eV at a hydroxyl, and took 0.3 to 1.0 eV from a metal with trapped electrons, 0.2 ± 0.1 from a hydride's metal and 0.1 ± 0.2 from an O beside a vacancy. Beside a charged defect that was alone, with no free carriers, the shifts would be roughly 0.2 eV higher for each positive charge and lower for each negative one, which can be 100% of them, and that isn't added. The few drawn atoms leave the zero of the shifts with a hole unsure by about 0.04 eV, or 8% of a shift of 0.5 eV. In five defects' cells, a cutoff of 600 eV or four k-points moved r²SCAN's shifts by at most 0.01 eV, or 2% of their mean size. Between gases, such shifts were within about 5% of those of PySCF with all electrons, though each metal had only two or three gases. No larger cell was tried, and no second code has repeated a film.", "lab_check": "Against hydroxyls' measured O 1s shifts in eight crystalline hydroxides and oxyhydroxides, r²SCAN's were 14% (0.16 eV) off on average, mostly too small, which passes our bar of 25%. LAK's and HSE06's were 12% off. In amorphous InGaZnO₄, ZnGa₂O₄ and ZnAl₂O₄, seven separations of O 1s from a metal's line, less the same in that metal's own oxide, were 92% (0.23 eV) off in r²SCAN, which misses that bar, though the sources themselves scatter by 0.1 to 0.3 eV. The shifts of metal–metal bonds in GaSe and InSe had the right sign and were 33% too small, but are too few for a test. No shift at a vacancy or a hydride was checked.", "series": "XPS shifts: oxygen vacancies in amorphous InGaZnO₄ of low density (5.24 g/cm³)", "cell": {"name": "cell 1, site 125", "atoms_with_no_defect": "In24 Ga24 Zn24 O96", "side_Å": 13.43, "film's_density_g/cm³": 5.24}, "charge": "0", "metals_about_the_vacant_site_in_the_perfect_film": "GaZn2", "atoms_within_4_Å_of_the_defect_or_described_below,_by_their_numbers_in_this_cell,_xyz_in_Å": "the vacant site: 0.00 0.00 0.00; Ga 44: 0.82 1.11 -0.42; Zn 56: 0.48 -1.44 0.56; Zn 62: -2.12 -0.75 -0.74; O 100: -0.94 -2.31 -0.60; O 102: -1.35 -0.43 -2.46; O 136: -0.20 2.35 -1.61; O 159: 1.54 2.30 0.78; Zn 66: -0.14 -2.01 -2.44; O 156: -0.21 -2.32 2.16; O 112: 2.64 1.35 -1.40; O 114: 1.32 -0.74 -2.92; O 111: 1.96 -2.66 -0.10; In 8: -0.08 1.06 -3.35; O 108: -3.57 -0.17 0.25; Zn 68: 3.10 -0.49 -1.94; O 154: -2.12 0.04 3.05; Ga 27: 0.95 3.15 2.22", "atoms": [{"line": "O 1s of atom 136", "is": "the most changed O within 4 Å", "neighbours_(and_how_many_O_each_metal_has)": "Ga at 1.89 Å (4 O), Ga at 2.00 Å (3 O), In at 2.16 Å (5 O)", "from_the_defect_Å": 2.86, "in_the_perfect_film": "Ga at 1.87 Å (4 O), Ga at 1.90 Å (4 O), In at 2.23 Å (6 O)", "moved_from_there_Å": 0.17, "initial-state_shift_in_r²SCAN_eV": 0.14, "of_which_the_change_from_the_perfect_film_eV": -0.34, "shift_with_the_hole_eV": {"r²SCAN": 0.03, "LAK": 0.05, "HSE06": 0.04}}, {"line": "Ga 2p of atom 44", "is": "a metal with a share of the trapped electrons", "neighbours": "O at 1.84, 2.00 and 2.08 Å; nearest metal Zn at 2.75 Å", "from_the_defect_Å": 1.44, "in_the_perfect_film": "O at 1.80, 1.81, 1.87 and 1.94 Å; nearest metal Zn at 2.84 Å", "moved_from_there_Å": 0.41, "s_electrons_gained_in_r²SCAN": 0.14, "initial-state_shift_in_r²SCAN_eV": 0.29, "of_which_the_change_from_the_perfect_film_eV": 0.1, "shift_with_the_hole_eV": {"r²SCAN": -0.19, "LAK": -0.17, "HSE06": -0.26}}], "other_atoms_within_4_Å": {"columns": "the atom (and its neighbours), its distance from the defect in Å, its initial-state shift in r²SCAN, and the change in that from the perfect film, in eV", "rows": ["Zn 56 (3 O, was 4 O) 1.62 0.35 0.79", "Zn 62 (3 O) 2.37 0.77 0.12", "O 100 (InZn3, was In2Zn2) 2.57 0.16 0.29", "O 102 (InZn3) 2.84 0.05 -0.12", "O 159 (Ga2Zn) 2.88 -0.05 -0.11", "Zn 66 (4 O) 3.16 -0.01 0.06", "O 156 (InGaZn) 3.18 -0.60 -0.04", "O 112 (InGaZn2) 3.28 0.18 -0.33", "O 114 (InGaZn2) 3.29 0.26 -0.04", "O 111 (In2Zn) 3.31 0.12 0.29", "In 8 (5 O, was 6 O) 3.52 0.32 -0.18", "O 108 (InGaZn) 3.58 0.30 -0.07", "Zn 68 (4 O) 3.69 0.35 -0.17", "O 154 (In2Zn) 3.71 -0.46 0.01", "Ga 27 (4 O) 3.97 -0.12 0.05"]}, "initial-state_shifts_in_r²SCAN_of_the_cell's_95_O": {"mean_change_from_the_perfect_film_of_the_10_within_4_Å_eV": -0.05, "greatest_eV": {"here": 0.77, "at_the_same_sites_in_the_perfect_film": 0.74}, "number_over_+0.8_eV": {"here": 0, "at_the_same_sites_in_the_perfect_film": 0}}, "mean_seconds_for_one_hole_on_16_vCPUs,_with_the_last_two_starting_from_r²SCAN's_orbitals": {"the start in PBEsol": 222, "r²SCAN": 320, "LAK": 307, "HSE06": 1844}, "run_times": ["r²SCAN ground state, with core levels and field gradients, in VASP, 2 runs (167 to 168 atoms): 683 to 1,159 s each on 16 vCPUs (AMD EPYC).", "single points with a core hole in r²SCAN, then LAK, then HSE06, in VASP, 2 runs (167 atoms): 2,645 to 2,744 s each on 16 vCPUs (Intel Xeon).", "LAK ground state, with core levels and field gradients, in VASP (167 atoms): 884 s on 16 vCPUs (AMD EPYC).", "HSE06 ground state, with core levels and field gradients, in VASP (167 atoms): 3,062 s on 16 vCPUs (AMD EPYC)."]}